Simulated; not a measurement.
{"formula": "SrLa5Ag6", "space_group": "Cmmm", "property": "plasma frequency and Fermi velocity", "method": {"name": "r²SCAN", "program": "The DFT code and BoltzTraP2 26.3.1", "known_error": "In our tests on 28 metals, its plasma frequencies missed the measured ones by 13% in the median and were mostly too high, most of all in the magnets Fe and FeSn, at 1.7 and 2.6 times the measured."}, "notes": ["BoltzTraP2 interpolated the bands from 5484 irreducible k-points. The sums over the Fermi surface are at 300 K, without spin–orbit coupling. The plasma frequency is Drude's, unscreened. All electrons are taken to have one mean free path λ, which isn't calculated. Correlations that make electrons heavier are left out."], "values": {"plasma_frequency_eV": 3.85, "rms_fermi_velocity_1e5_m_per_s": 4.65, "resistivity_times_mean_free_path_1e-16_ohm_m2": 16.1, "lowest_plasma_frequency_eV": 3.31, "highest_plasma_frequency_eV": 4.29, "resistivity_times_mean_free_path_along_best_axis_1e-16_ohm_m2": 13.1, "resistivity_times_mean_free_path_along_worst_axis_1e-16_ohm_m2": 20.9}, "structure": {"cell": {"a": 5.412, "b": 16.265, "c": 7.634}, "sites": [["Sr", "2a", 0, 0, 0], ["La", "2d", 0, 0, 0.5], ["La", "4i", 0, 0.3356, 0], ["La", "4j", 0, 0.3339, 0.5], ["Ag", "4l", 0, 0.5, 0.2613], ["Ag", "8n", 0, 0.1711, 0.2524]], "relaxed_in": "r²SCAN", "starting_structure": "a calculated one from the Alexandria database"}, "ground_state": {"method": "r²SCAN", "program": "dft", "energy_above_hull_meV_per_atom": 14, "magnetic_order": "none"}, "notes_on_the_results": {"notes": ["The plasma frequency is 4.29 eV along a, 3.88 along b and 3.31 along c, with a root mean square of 3.85. On their own k-mesh, these sums have 0.73 states per eV and atom at the Fermi level.", "The resistivity times λ is 13.1 × 10⁻¹⁶ Ω m² along a, 16.0 along b and 20.9 along c, with a harmonic mean of 16.1."]}, "run_times": {"this_property": ["r²SCAN single point with band energies, 19 runs (12 atoms, 144 k-points): from 15 s (bands at 50 k-points) to 60 s (bands at 783 k-points) on 16 vCPUs (AMD EPYC), summing to 13 min.", "BoltzTraP2, band interpolation and Boltzmann transport, 5 runs (12 atoms): from 4 s (10 bands, 50 irreducible k-points) to 19 s (10 bands, 1,881 irreducible k-points) on 4 vCPUs (AMD EPYC), summing to 38 s.", "BoltzTraP2, band interpolation and Boltzmann transport (12 atoms, 10 bands, 5,484 irreducible k-points): 84 s on 32 vCPUs (Intel Xeon).", "Together these used 4.4 vCPU-hours."]}}